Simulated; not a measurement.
{"formula": "Rb2TlTiI6", "space_group": "P-1", "property": "magnetic ordering temperature, exchange couplings and magnons", "method": {"name": "r²SCAN+U+rVV10 (U = 1.4 eV on Ti) fit to collinear orders' energies, with a classical Monte Carlo", "program": "The DFT code and UppASD 6.0.2", "known_error": "On oxides and fluorides with a U it was mostly too low, and came within a quarter of the measured ordering temperature for 7 of 9 in our first test but only 1 of 11 in a second, where it gave 0.1 to 2 times the measured one, and it was far too high for a ferromagnetic iodide."}, "notes": ["These values belong to the calculated collinear order, which may well not be the real one, and another order would have others.", "The couplings are from the energies of collinear orders, with the relaxed crystal held. 15 runs were made, in cells of up to 40 atoms. The k-meshes have 6 to 12 points.", "The Curie–Weiss temperature is much rougher than an ordering temperature, and can have the wrong sign where couplings compete.", "With the same couplings, quantum spins S would have mean-field and Curie–Weiss temperatures (S + 1)/S times as large as these classical ones.", "With a U the couplings and magnons may still be too strong. Classical spins order too low, which can hide that in the temperature.", "The values leave out spin–orbit coupling.", "The remaining notes are on the crystal's structure and ground state.", "In our tests on five chlorides and bromides, the gap in r²SCAN with a U was up to 1.5 eV too narrow.", "r²SCAN+U+rVV10 can choose the wrong magnetic order, or give one to a crystal that really has none.", "A U can give moments to a compound with one d electron that really has none, as it does the metal SrVO₃, and VO₂, whose ions really pair.", "With a U, an order of the d orbitals can distort a crystal far more than it really does."], "caution": "Some of these results are doubtful; see the notes after them.", "values": {"neel_temperature_K": null}, "structure": {"cell": {"a": 7.943, "b": 8.184, "c": 8.61, "alpha": 63.61, "beta": 63.57, "gamma": 64.21}, "sites": [["Rb", "2i", 0.26, 0.2268, 0.2651], ["Tl", "1a", 0, 0, 0], ["Ti", "1h", 0.5, 0.5, 0.5], ["I", "2i", 0.1772, 0.3587, 0.6692], ["I", "2i", 0.2741, 0.7968, 0.666], ["I", "2i", 0.3678, 0.7417, 0.1884]], "relaxed_in": "r²SCAN+U+rVV10 (U = 1.4 eV on Ti)", "starting_structure": "a calculated one from the Alexandria database"}, "ground_state": {"method": "r²SCAN+U+rVV10", "program": "dft", "energy_above_hull_meV_per_atom": 24, "magnetic_order": "antiferromagnetic", "kind_of_order_is_decided_in_this_method": false}, "notes_on_the_results": {"notes": ["The fit is too poor for any of the figures below to be given as a value. Such a misfit comes from couplings of more than two spins, from orbitals that are filled differently in different orders, or from longer couplings than could be fitted.", "They are fitted to E = −Σ J e·e over pairs of unit vectors, so a positive J favours parallel spins. There are 6 couplings, out to 8.9 Å, which take in those of longer bonds. Of the couplings, 5 are too small to tell from none, and taken as none. The fit misses the energies by 0.15 meV per spin, where those energies span 0.49 meV per spin. The spins are Ti 1.0 μB, by the orders' net moments.", "The chief couplings in meV, each with the first atom's number of such neighbours and how their spins lie: Ti–Ti −0.11 (2 at 8.57 Å, opposed).", "All of one atom's couplings add up to: Ti +0.22 meV. In such a sum each counts as positive where it favours this order. In the model, parallel spins lie 0.22 meV per spin above this order, with the structure held.", "In the model this order is stable against every small turn, so no spiral, canting or other order lies lower.", "In a classical Monte Carlo (UppASD) it orders at 0.03 K, against 0.86 K in mean field. Its couplings of over a twentieth of the strongest join the spins only into chains. The Monte Carlo's figure then rests on what little holds the order together, and on the shape of the sample that was simulated, so it isn't given as a value. Whether and where the real crystal orders would also depend on quantum fluctuations and on the anisotropy, which is left out. The Curie–Weiss temperature is −0.86 K for these classical spins.", "Magnons, by UppASD's linear spin-wave theory without anisotropy: their band is 0.45 meV wide, and long waves travel at 0.58 km/s in the fastest direction. The long waves' speed in the slowest direction couldn't be settled. But the long waves depend too much on distant couplings for that to be given as a value.", "The remaining notes are on the crystal's structure and ground state.", "The crystal's relaxation began in space group R-3 with 10 atoms in the primitive cell, and didn't keep that symmetry.", "The magnetic order is undecided, since the lowest states are too close to rank with confidence. The spins lie 7.9 Å or more apart and hardly couple, so they would be paramagnetic at all but the lowest temperatures.", "The gap depends on the order: in r²SCAN+U+rVV10 and on the same k-points, another state, with a net moment of 1.0 μB per formula unit, has a gap that is 0.09 eV narrower."]}, "run_times": {"this_property": ["r²SCAN+U+rVV10 single point, 15 runs (spin-polarised): from 23 s to 2.4 min (both of those: 40 atoms, 8 k-points) on 16 vCPUs, summing to 12 min.", "UppASD, classical Heisenberg Monte Carlo temperature scan with the model's ground state and spin waves (2 spins and 2 couplings per cell, supercells of some thousands of spins): 20 s on 16 vCPUs (AMD EPYC).", "Together these used 3.4 vCPU-hours."]}}